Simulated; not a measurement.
{"formula": "Rh2PdSb", "space_group": "P4/mmm", "property": "Bader charges", "method": {"name": "r²SCAN, with Bader's analysis of the density", "program": "our DFT code", "known_error": "In our tests on over 100 crystals, our DFT code's and VASP's mean charges of an element differed by 0.01 e in the median, and by about 0.3 e at most, in perchlorates, where our DFT code's match a calculation with all the electrons."}, "notes": ["A Bader charge is not an oxidation state: in a salt it's usually smaller, and in an alloy it also counts how the atoms share the space.", "Our own script averages the atoms' charges, and gives any maximum of the density on a bond between two like atoms of a non-metal or metalloid to those atoms.", "Electrons between the atoms, as in an electride, count as an atom's unless the density has a maximum there.", "The values leave out spin–orbit coupling."], "structure": {"cell": {"a": 4.021, "c": 3.821}, "sites": [["Rh", "2e", 0, 0.5, 0.5], ["Pd", "1a", 0, 0, 0], ["Sb", "1c", 0.5, 0.5, 0]], "relaxed_in": "r²SCAN", "starting_structure": "a calculated one from the Alexandria database"}, "values": {"mean_charges_e": {"Rh": -0.25, "Pd": -0.21, "Sb": 0.71}, "mean_basin_volumes_Å3": {"Rh": 15.4, "Pd": 15.0, "Sb": 15.9}}, "ground_state": {"method": "r²SCAN", "program": "our DFT code", "energy_above_hull_meV_per_atom": 81, "magnetic_order": "none"}, "run_times": {"this_property": ["Our DFT code, r²SCAN single point with Bader charges (4 atoms, 3,528 k-points): 32 s on 4 vCPUs (Intel Xeon)."]}}